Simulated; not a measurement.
{"formula": "TlAm2I6", "space_group": "P-31m", "property": "magnetic ground state among collinear orders", "method": {"name": "r²SCAN+rVV10", "program": "dft", "known_error": "On compounds of Ce, Yb and the actinides in our tests, it told rightly whether a magnet has a net moment or is an antiferromagnet in 29 of 41, and gave moments to 30 of 43 that have no magnetic order."}, "notes": ["The moments are spins alone, and a site's is that within a sphere whose radius is about 0.4 of its atom's shortest bond.", "The values with spin–orbit coupling rest on a further run, with no atom moved and the spins started along c. All the others leave it out.", "The polarisation is averaged over about 0.1 eV.", "Nearly all the compounds of Am from which the hull is built are copies of like elements' compounds, so a missing competing phase is likelier than usual.", "A partly filled 5f shell has several states in r²SCAN, and a calculation can end in one that is up to 0.1 eV per atom above the lowest, with another gap and another ranking of the magnetic orders. In our tests, r²SCAN's volumes for metals with moments on americium ran from 4 to 15% too large. In our tests against measurement, r²SCAN bound trivalent americium too weakly, by about 0.8 eV for each Am atom, and tetravalent by 0.4. So it can make americium divalent where it really isn't.", "The moments on americium are the spins alone, without the orbital moment. In trivalent americium, the usual kind, the orbital moment cancels the spin, so americium may really have no moment.", "Without a U, r²SCAN+rVV10 can turn an insulating oxide or halide with moments into a metal.", "r²SCAN+rVV10 can give a metal moments that are too large, or that the real one lacks, and can choose the wrong order."], "caution": "Some of these results are doubtful; see the notes after them.", "values": {"magnetic_order": "ferromagnetic", "kind_of_order_is_decided_in_this_method": false, "net_moment_μB_per_formula_unit": 13.0, "magnetisation_T": 0.37, "site_moments_μB": {"Am": 6.36, "I": -0.04}, "spin_polarisation_at_fermi_level_percent": 100, "whole_band_gap_of_the_insulating_spin_eV": 3.75, "with_spin_orbit": {"sizes_of_spin_moments_μB": {"Am": 6.18}, "net_spin_moment_μB_per_formula_unit": 12.72}, "without_it_on_the_same_k_points": {"sizes_of_spin_moments_μB": {"Am": 6.36}, "net_spin_moment_μB_per_formula_unit": 13.0}, "list_of_orders": [{"order": "parallel spins", "energy_meV_per_magnetic_atom": 0}, {"order": "spins opposed in none of the Am–Am pairs at 4.66 Å and all at 7.26 Å", "energy_meV_per_magnetic_atom": 0.5}, {"order": "spins opposed in 1/3 of the Am–Am pairs at 4.66 Å and all at 7.26 Å", "energy_meV_per_magnetic_atom": 9.0}, {"order": "spins opposed in 1/3 of the Am–Am pairs at 4.66 Å and none at 7.26 Å", "energy_meV_per_magnetic_atom": 9.8}, {"order": "spins opposed in all of the Am–Am pairs at 4.66 Å and none at 7.26 Å", "energy_meV_per_magnetic_atom": 39}]}, "structure": {"cell": {"a": 8.076, "c": 7.257}, "sites": [["Tl", "1a", 0, 0, 0], ["Am", "2d", "1/3", "2/3", 0.5], ["I", "6k", 0.3598, 0, 0.2525]], "relaxed_in": "r²SCAN+rVV10", "starting_structure": "a guess, made by putting other elements into a known structure and scaling its cell"}, "ground_state": {"method": "r²SCAN+rVV10", "program": "dft", "energy_above_hull_meV_per_atom": 18}, "notes_on_the_results": {"notes": ["By their coarse meshes of k-points, the list's energies can be several meV off.", "The magnetic order is undecided, since the lowest states are too close to rank with confidence. One of them has opposed spins and no net moment, and the values are for another.", "This is the lowest state found from 16 collinear starts. The list's distances and energies, per Am, are from rougher runs with fewer k-points, on the structure relaxed from parallel spins. With the full k-points, and relaxed only where that promised a gain, the best other state lies 0.8 meV per Am higher. The list leaves out further states, from +18.7 up.", "It is a half-metal, with its gap in the minority spin. DFT can miss strong correlation in the 5f bands of americium, so the real states at the Fermi level may be quite different.", "Spin–orbit coupling takes the ground state's density of states at the Fermi level from 0.60 to 1.27 per eV per atom. So large a change may come from a sharp peak, and is then unreliable."]}}